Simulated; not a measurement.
{"material": "amorphous SiO₂/largely crystalline HfO₂ with an oxide layer of 50% Dy and 50% Po", "family": "dipole layers between amorphous silica and largely crystalline hafnia", "design": {"dopant": "Dy", "codopant": "Po", "share": 50}, "added_cations_1e14_per_cm2": {"Dy": 3.63, "Po": 3.63}, "method": "Learned potentials made this structure. NEP89 quenched the two films, and PET-MAD relaxed them, and then, with every mass set to 25 u, melted the middle of the stack at 5000 K, held it at 3200 K for 4.5 ps, cooled it to 1400 K in 9 ps and then to 100 K, and relaxed it. r²SCAN in our DFT code at 500 eV (PAW, Γ point, dipole correction) then relaxed it for up to 12 steps, towards 0.12 eV/Å. Atoms tagged 0 stayed where the potentials put them, and those tagged 2 moved as one body. The undoped stacks' and crystalline oxides' values were calculated beforehand in our DFT code, with the same PAW files. A threshold shift is the vacuum step of a blank, which is the same stack with a layer of HfO₂, less this stack's. The learned potential is poor for open 4f shells, so it melted Y in place of Dy, and only the DFT relaxation tells the two apart. There Dy is trivalent, with its 4f electrons held in the core, so their levels are left out of the gap.", "check_against_measurements": "This method missed its check: for six elements, differences between mean shifts were 0.32 V off, where 0.25 was allowed and predicting no change gives 0.44. That supports a large change's direction, and not its size. The other quantities are unchecked. Measured with Dy alone, in other stacks: about −0.25 V from a 1 nm cap, of which an unknown share reached the interface (Van Elshocht et al., Journal of Vacuum Science and Technology B 27, 209, 2009). No measured shift was compared for Po.", "limits": "There is no silicon channel, gate metal or fixed charge, and the layer was put at the interface by hand. The potentials have no explicit long-range electrostatics. PET-MAD's energies favour large dipoles more than r²SCAN's do, so it probably exaggerates differences between layers. The slab's free faces can set its gap. The melt's height is fixed by an assumed volume for each oxide, which the added thickness mostly repeats.", "note": "This is one small glass. Its step scatters from glass to glass by 0.6 to 1.2 V, depending on the layer, so only the mean of many is a prediction. A state's shares are as our DFT code divides it among the atoms, and another division would give other shares.", "caution": "Some of these results are doubtful; see the notes after them.", "zero_of_the_shifts": "The blank only adds HfO₂ to HfO₂, which should shift nothing, yet its vacuum step lies 0.26 ± 0.05 V from that of the stack with no layer, for an unknown cause. So the zero of these shifts is unsure by about that much, and those from the blank were mostly more negative than the measured ones.", "threshold_shift_of_all_cells_V": {"mean": -0.681, "standard_error": 0.073, "cells": 126, "mean_from_the_stack_with_no_layer": -0.402}, "r2SCAN": {"vacuum_step_hafnia_less_silica_eV": -2.473, "slab_gap_eV": 1.532, "highest_filled_state_shares": {"Si": 0.05, "O": 0.95, "Hf": 0.0, "Dy": 0.0, "Po": 0.0}, "lowest_empty_state_shares": {"Si": 0.01, "O": 0.47, "Hf": 0.12, "Dy": 0.02, "Po": 0.39}, "threshold_shift_V": 1.225, "largest_force_left_eV_per_angstrom": 0.205, "dopants": {"Dy": {"effective_coordination_number": 5.76, "oxygen_bond_angstrom": 2.289, "share_of_its_oxygens_on_Si": 0.33, "share_of_its_oxygens_on_Hf": 0.67}, "Po": {"effective_coordination_number": 3.78, "oxygen_bond_angstrom": 2.088, "share_of_its_oxygens_on_Si": 0.2, "share_of_its_oxygens_on_Hf": 0.67}}, "Si_O_Si_bridges": 41, "oxygens_on_one_Si": 14, "O_O_bonds": 0}, "structure_from_the_learned_potentials": {"cell_angstrom": [10.5, 10.5, 29.0], "elements": "Si O O O O O O Si O Si O O Si O Si Si O O O O O O O Si O Si Si Si O Si O O Si O Si O O O Si Si O O O O O O Si Si O O O O O O Si Si O O O O O Si Si O O O O Si O Si O Si Hf O O Hf O O Hf Hf Hf O O Hf O O Hf O O O O O O Hf Hf O O Hf O O O O O O O O Hf O O Hf O O Hf Hf O O Hf O O O O O O Hf O Hf O O O Hf O O O Hf Hf Hf Hf O O O O O Hf Hf O Dy O O O Po O Dy O O Po O O O O Po Dy O O Po Dy O", "tags": "1110101010101110100110010101011000111110100101100001110011010011010000012111122211122211212122121112111211122212212212112221211112122121212122221111111111111111111111", "positions_angstrom": [[5.607, 4.82, 11.032], [4.616, 0.475, 11.376], [0.139, 6.224, 13.071], [4.388, 4.452, 5.92], [0.96, 0.48, 10.899], [7.135, 4.186, 5.853], [4.925, 5.788, 17.643], [8.097, 5.47, 6.229], [7.33, 1.098, 12.184], [2.338, 1.19, 5.665], [6.447, 0.954, 9.665], [5.652, 2.505, 7.298], [5.446, 7.303, 9.462], [7.113, 4.766, 10.423], [7.855, 8.136, 15.08], [0.326, 8.301, 8.29], [7.023, 7.304, 9.727], [5.387, 7.601, 7.898], [7.51, 8.94, 6.831], [2.9, 2.112, 12.28], [1.565, 0.187, 14.616], [2.685, 3.723, 7.633], [7.8, 0.941, 7.422], [0.109, 1.845, 10.478], [9.202, 10.196, 5.276], [7.701, 0.666, 10.648], [0.176, 9.542, 5.607], [9.338, 2.38, 15.935], [9.549, 5.746, 5.528], [3.926, 1.94, 11.036], [8.789, 7.186, 11.491], [5.148, 8.707, 5.636], [6.307, 1.23, 8.07], [0.181, 9.492, 7.222], [1.292, 9.41, 10.981], [9.134, 1.261, 10.229], [9.432, 8.175, 9.105], [9.061, 8.042, 13.992], [7.443, 4.45, 8.821], [5.132, 10.328, 5.893], [4.783, 5.98, 10.176], [1.743, 5.409, 5.693], [5.978, 4.854, 8.134], [5.088, 0.956, 14.261], [0.517, 6.892, 7.5], [3.356, 1.904, 9.512], [9.814, 7.564, 12.66], [0.481, 6.482, 5.926], [0.49, 7.967, 5.14], [2.345, 2.781, 5.207], [3.814, 0.568, 5.347], [0.277, 8.707, 12.03], [1.379, 8.68, 9.509], [0.16, 2.857, 11.733], [2.765, 4.144, 6.062], [6.256, 7.944, 6.568], [7.758, 2.926, 8.767], [2.718, 9.29, 11.76], [8.501, 5.274, 7.804], [4.904, 3.3, 11.069], [6.557, 0.323, 5.23], [7.849, 10.387, 6.161], [4.332, 9.381, 11.466], [7.876, 9.55, 10.752], [1.267, 0.123, 5.035], [0.856, 2.504, 9.194], [5.297, 0.058, 7.518], [2.272, 2.344, 8.378], [1.971, 1.234, 7.248], [5.749, 4.013, 6.744], [7.004, 6.656, 5.949], [8.301, 8.092, 10.235], [10.079, 2.27, 23.53], [2.172, 0.521, 20.374], [4.7, 4.087, 19.862], [1.126, 5.963, 19.667], [8.62, 3.734, 16.581], [3.681, 4.018, 23.956], [2.238, 7.517, 22.434], [4.829, 5.767, 23.522], [7.155, 1.027, 14.082], [7.33, 5.644, 18.2], [4.779, 7.558, 19.602], [10.077, 5.769, 23.538], [6.079, 5.768, 21.938], [6.121, 0.516, 23.904], [8.677, 0.702, 18.775], [4.983, 2.71, 17.7], [8.929, 7.52, 23.965], [1.833, 4.114, 13.812], [8.932, 0.526, 23.964], [9.73, 2.533, 19.398], [8.93, 4.018, 23.96], [4.828, 9.264, 23.528], [1.318, 9.24, 19.714], [0.828, 9.262, 21.953], [2.258, 6.174, 18.067], [5.827, 2.436, 19.836], [2.164, 2.28, 18.101], [0.872, 4.02, 23.903], [7.311, 7.422, 20.177], [0.447, 2.454, 15.887], [0.174, 0.258, 18.814], [3.356, 9.266, 22.14], [3.871, 7.837, 15.494], [2.989, 6.494, 12.929], [4.727, 6.762, 13.838], [8.608, 2.27, 22.141], [0.872, 0.519, 23.903], [7.494, 7.519, 22.431], [6.68, 6.988, 14.795], [3.681, 7.517, 23.955], [10.08, 9.268, 23.54], [5.757, 5.783, 19.658], [8.607, 9.271, 22.153], [3.353, 5.767, 22.139], [8.618, 7.365, 18.5], [0.835, 2.268, 21.947], [7.324, 0.519, 20.371], [7.879, 9.333, 18.576], [0.827, 5.772, 21.951], [3.36, 2.266, 22.146], [6.122, 4.024, 23.903], [1.147, 2.178, 19.825], [3.681, 0.515, 23.959], [6.117, 9.18, 19.717], [9.809, 5.49, 18.901], [5.071, 0.554, 19.191], [1.767, 4.069, 20.221], [7.495, 0.52, 22.436], [2.166, 7.525, 20.396], [8.606, 5.77, 22.15], [6.121, 7.514, 23.899], [3.742, 7.587, 17.559], [7.492, 4.02, 22.431], [8.525, 3.968, 18.665], [4.828, 2.267, 23.535], [10.339, 7.895, 19.323], [6.082, 2.274, 21.952], [5.362, 9.004, 17.722], [0.871, 7.519, 23.912], [6.082, 9.263, 21.946], [2.243, 4.017, 22.43], [2.244, 0.516, 22.432], [5.567, 5.336, 12.578], [0.957, 2.079, 13.615], [4.646, 5.06, 15.108], [8.968, 1.047, 16.814], [4.886, 8.681, 12.855], [3.349, 3.868, 17.309], [2.279, 9.006, 18.011], [3.498, 9.839, 14.341], [7.304, 9.676, 14.943], [3.556, 0.136, 16.435], [1.641, 5.181, 12.191], [6.457, 3.012, 14.886], [3.266, 2.697, 15.572], [7.302, 2.242, 18.456], [8.457, 7.627, 16.52], [5.367, 0.545, 17.093], [1.425, 0.597, 16.755], [8.938, 2.005, 14.4], [7.266, 4.048, 20.284], [4.554, 3.175, 14.019], [6.649, 5.097, 16.078], [4.736, 8.584, 10.159]]}, "structure_after_r2SCAN": {"cell_angstrom": [10.5, 10.5, 29.0], "elements": "Si O O O O O O Si O Si O O Si O Si Si O O O O O O O Si O Si Si Si O Si O O Si O Si O O O Si Si O O O O O O Si Si O O O O O O Si Si O O O O O Si Si O O O O Si O Si O Si Hf O O Hf O O Hf Hf Hf O O Hf O O Hf O O O O O O Hf Hf O O Hf O O O O O O O O Hf O O Hf O O Hf Hf O O Hf O O O O O O Hf O Hf O O O Hf O O O Hf Hf Hf Hf O O O O O Hf Hf O Dy O O O Po O Dy O O Po O O O O Po Dy O O Po Dy O", "tags": "1110101010101110100110010101011000111110100101100001110011010011010000012111122211122211212122121112111211122212212212112221211112122121212122221111111111111111111111", "positions_angstrom": [[5.681, 5.089, 11.015], [4.698, 0.725, 11.416], [0.212, 6.676, 13.323], [4.388, 4.452, 5.92], [1.138, 0.566, 10.635], [7.135, 4.186, 5.853], [5.307, 6.579, 17.491], [8.097, 5.47, 6.229], [7.577, 1.531, 11.975], [2.338, 1.19, 5.665], [6.458, 0.829, 9.637], [5.652, 2.505, 7.298], [5.469, 7.499, 9.461], [7.16, 5.015, 10.399], [7.992, 8.793, 14.993], [0.326, 8.301, 8.29], [7.015, 7.56, 9.833], [5.387, 7.601, 7.898], [7.51, 8.94, 6.831], [3.075, 2.339, 12.356], [1.914, 0.729, 14.554], [2.685, 3.723, 7.633], [7.8, 0.941, 7.422], [0.155, 1.867, 10.354], [9.202, 10.196, 5.276], [7.818, 0.819, 10.511], [0.176, 9.542, 5.607], [9.586, 2.988, 15.779], [9.549, 5.746, 5.528], [4.004, 2.182, 11.036], [8.866, 7.361, 11.573], [5.148, 8.707, 5.636], [6.307, 1.23, 8.07], [0.181, 9.492, 7.222], [1.438, 9.521, 10.825], [9.274, 1.176, 9.942], [9.46, 8.248, 9.16], [9.129, 8.736, 13.836], [7.44, 4.449, 8.842], [5.132, 10.328, 5.893], [4.782, 6.203, 10.194], [1.743, 5.409, 5.693], [5.978, 4.854, 8.134], [5.401, 1.582, 13.996], [0.517, 6.892, 7.5], [3.389, 2.041, 9.547], [9.875, 7.93, 12.678], [0.481, 6.482, 5.926], [0.49, 7.967, 5.14], [2.345, 2.781, 5.207], [3.814, 0.568, 5.347], [0.439, 8.865, 11.908], [1.468, 8.643, 9.442], [0.128, 2.788, 11.654], [2.765, 4.144, 6.062], [6.256, 7.944, 6.568], [7.635, 2.919, 8.976], [2.853, 9.475, 11.631], [8.501, 5.274, 7.804], [4.961, 3.563, 11.1], [6.557, 0.323, 5.23], [7.849, 10.387, 6.161], [4.447, 9.63, 11.324], [8.0, 9.721, 10.903], [1.267, 0.123, 5.035], [0.871, 2.632, 9.125], [5.297, 0.058, 7.518], [2.272, 2.344, 8.378], [1.971, 1.234, 7.248], [5.749, 4.013, 6.744], [7.004, 6.656, 5.949], [8.347, 8.266, 10.314], [10.538, 3.095, 23.327], [2.586, 1.332, 20.183], [5.15, 4.882, 19.716], [1.553, 6.79, 19.46], [8.944, 4.4, 16.383], [4.14, 4.844, 23.754], [2.697, 8.342, 22.232], [5.288, 6.592, 23.32], [7.453, 1.662, 13.856], [7.738, 6.395, 17.993], [5.239, 8.371, 19.43], [10.536, 6.594, 23.336], [6.538, 6.593, 21.735], [6.58, 1.342, 23.701], [9.112, 1.498, 18.583], [5.563, 3.745, 17.32], [9.388, 8.345, 23.762], [2.044, 4.553, 13.588], [9.391, 1.351, 23.762], [10.188, 3.328, 19.16], [9.389, 4.843, 23.757], [5.286, 10.09, 23.326], [1.727, 10.052, 19.528], [1.287, 10.088, 21.75], [2.678, 7.006, 17.872], [6.26, 3.245, 19.644], [2.729, 3.057, 17.982], [1.331, 4.846, 23.7], [7.756, 8.201, 19.982], [0.688, 2.979, 15.828], [0.611, 1.055, 18.555], [3.815, 10.091, 21.938], [4.214, 8.487, 15.358], [3.111, 7.053, 13.081], [4.951, 7.277, 13.832], [9.067, 3.095, 21.938], [1.331, 1.344, 23.7], [7.953, 8.344, 22.229], [6.903, 7.539, 14.777], [4.139, 8.342, 23.753], [10.538, 10.094, 23.337], [6.196, 6.573, 19.475], [9.066, 10.096, 21.951], [3.812, 6.593, 21.937], [9.042, 8.121, 18.31], [1.294, 3.093, 21.745], [7.743, 1.331, 20.176], [8.355, 10.114, 18.462], [1.286, 6.597, 21.748], [3.818, 3.091, 21.944], [6.58, 4.849, 23.701], [1.606, 3.006, 19.612], [4.14, 1.34, 23.757], [6.587, 9.981, 19.531], [10.258, 6.283, 18.638], [5.503, 1.394, 18.915], [2.204, 4.9, 20.022], [7.954, 1.345, 22.234], [2.607, 8.346, 20.195], [9.065, 6.596, 21.947], [6.579, 8.339, 23.696], [4.175, 8.369, 17.419], [7.951, 4.846, 22.228], [8.964, 4.763, 18.462], [5.286, 3.092, 23.333], [10.778, 8.674, 19.125], [6.54, 3.099, 21.75], [5.901, 9.776, 17.517], [1.33, 8.345, 23.71], [6.54, 10.088, 21.743], [2.702, 4.842, 22.228], [2.703, 1.341, 22.23], [5.626, 5.666, 12.56], [1.123, 2.527, 13.508], [4.823, 5.55, 15.095], [9.002, 1.706, 16.611], [5.104, 9.002, 12.692], [3.767, 4.668, 17.028], [2.767, 9.854, 17.87], [3.834, 10.498, 14.068], [7.381, 10.322, 14.852], [4.118, 0.725, 16.166], [1.748, 5.919, 12.257], [6.72, 3.601, 14.603], [3.526, 3.245, 15.508], [7.738, 3.059, 18.322], [8.761, 8.447, 16.382], [5.87, 1.235, 16.851], [2.05, 1.351, 16.626], [9.227, 2.624, 14.231], [7.725, 4.877, 20.098], [4.728, 3.663, 13.852], [6.878, 5.526, 16.003], [4.753, 8.843, 10.002]]}, "notes_on_the_results": {"known_limit": "Where our DFT code holds a lanthanide's 4f shell in the core, it uses pslibrary's PAW files with an added f projector. That projector was set by agreement with VASP, so a repeat in VASP isn't wholly independent. "}, "run_times": ["melt and quench of 2 cells with the learned potential PET-MAD, 64 runs (166 atoms): 2,064 to 7,037 s each on 4 vCPUs (AMD EPYC, Intel Xeon).", "r²SCAN relaxation in our DFT code, 128 runs (166 atoms): 518 to 2,985 s each on 16 vCPUs (AMD EPYC, Intel Xeon).", "HSE06 single point in our DFT code, 4 runs (166 atoms): 875 to 1,582 s each on 16 vCPUs (AMD EPYC, Intel Xeon)."]}